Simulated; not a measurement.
{"film": "Mo", "face": "Mo(111)", "precursor": "Mo(C6H6)2", "co_reactants": ["H2"], "abbreviations": {"C6H6": "benzene, C6H6"}, "about": "A calculated cycle of thermal atomic layer deposition (ALD), in growth on one face of the film itself, so it says nothing of nucleation on another material. Its values are calculated, and use a measurement only where they say so. The precursor and the process may never have been tried, and volatility wasn't calculated. * marks an adsorbed species, (g) a gas and (s) a solid. Formulas show which atoms are joined, and no multiple bonds.", "caveat": "In rev-vdW-DF2's tests of this slab with Cl, CO and an adatom, a finer k-mesh than the energies' moved an energy of adsorption by up to 0.03 eV (1.5%), a wider cell (where the site was the same) by 0.010 eV (0.6%), and more held layers by 0.06 eV (3.7%), where the percentages are of those energies' mean size.", "series": ["Thermal ALD on Mo(111) with H2, in which the metal's precursor changes", "Thermal ALD on Mo(111) from Mo(C6H6)2, in which the co-reactant changes", "Thermal ALD from Mo(C6H6)2 and H2, in which the film or its face changes"], "conditions": "Mo(C6H6)2 at 10 Pa for 2 s, then H2 at 100 Pa for 10 s, each followed by 5 s in vacuum.", "method": {"slab": "The slab was cut from the crystal at rev-vdW-DF2's lattice (a = 3.149 Å), and is 9.7 Å thick, with its lowest 50% of atoms held. In rev-vdW-DF2 its surface energy is 8% above that of the lowest face that was tried, (110).", "dft": "Plane-wave PAW DFT in our DFT code. Each adsorbed fragment and each step was calculated alone on a slab about 11 to 14 Å wide. Learned potentials proposed poses and paths, and rev-vdW-DF2 gave the structures and the adsorbates' harmonic vibrations. r²SCAN+rVV10, optB88-vdW and RPBE are single points on those. optB88-vdW is close kin to rev-vdW-DF2, so their agreement shows little. RPBE has no dispersion, and can leave a molecule unbound on those structures, which acts as a false barrier to its landing, so its kinetics means little for bulky precursors.", "network": "The steps were listed by rule: the loss of each ligand, the scissions of small fragments, chosen transfers of H and of ligands, and the ways to volatile products. A step outside that list may be faster. A metal complex or silane that any of our cycles doses is taken only in the pose in which it lands, even where a step makes it on the face. Some have a form that is lower by 0.2 to about 2 eV, so such a step can be far too slow. A larger ligand breaks down only by the one or two routes that a rough search with the learned potential PET-MAD found easiest, and takes H in one order. That choice matters: for one Ru precursor, adding other cycles' carbon fragments cut the growth 7 to 600 times, and the precursor's own deposition thousands of times.", "rates": "Harmonic transition-state theory, on the adsorbates' own modes less a saddle's lowest, with those under 50 cm⁻¹ raised to that, and ideal gases with their full entropy. There's no tunnelling, and equivalent paths count once. Diffusion and a molecule's landing in its adsorbed state are assumed to have no barrier. An atom joins or leaves a solid, with no barrier, as a bare adatom. On a flat face a lone one usually lies well above the solid, so the last ligand may leave more easily at a real step or island. A metal atom can also do so with one of the face's O, as at a kink, and in a further run with one halogen. Either can give etching, which may or may not be real. Where DFT's layers of a compound film's own elements, or of Al or Zn, gather into islands, atoms also pass straight between those and the solids, which can speed etching as well as growth, though a step's values are a lone adatom's. Other atoms first have to leave theirs.", "simulation": "Our own mean-field rate equations, with 15 sites a nm² and nothing fitted to measurements, ran from the clean face for up to 100 cycles. Residues can go on building up for thousands, so even a growth that isn't marked as still changing may later fall, or stop. By-products never return, one with a metal, Si or B but no C or H leaves no faster than its vapour pressure in that functional allows (where it isn't also a reactant, and the calculated solids and 100 Pa of O2 can make it up; RPBE's is often many powers of ten above the others', and can give false etching), and the face keeps its structure. In a cycle, residues stay on top and block the face, and a solid that their chemical potentials favour is only noted. The precursor was also run by itself, on the steps that all its cycles on this face share, and once more with its metal's carbides, nitrides, oxides and phosphides free to grow and one atomic layer of the film within reach. Any carbon of its own can also become graphite, with no barrier, in a third such run, and in no other. In those three its own O, and its N except on a nitride, are crowded as its other fragments are. No other solid has a surface of its own, so the model can miss the growth of an oxide that ends a real window. The cycles ended sooner only where they repeated exactly, or were very slow to integrate. Any others are marked as still changing if their deposit varied by over 5% plus 0.005 atoms a nm² in the last 30, unless they swing. A swing's mean can depend on the time steps. Bare foreign adatoms that are under 1e-20 a site name no solid, unless the face also holds islands of them, or bare carbon chains.", "crowding": "A fragment's binding weakens as in DFT's layers of it, or of one with the same two or more atoms other than H, and steeply beyond the densest, which a small cell can make too sharp for a large ligand. Any other, and NH3, is raised by the layer's spreading pressure times its van der Waals footprint, and if it's volatile by at most its binding. Any attraction in DFT's layers is left out, unless single atoms gather into islands. A gas with a calculated vapour pressure counts as volatile above 1e-4 Pa, a sharp switch that can itself start or stop the growth. Only this cycle's own layers lend their curves, so another cycle on this face may crowd the same fragment differently. A molecule that may lie on top of the layer takes almost no room, so one that evaporates slowly can pile up past a layer. A metal complex's saddle is raised as its reactants are, and any other by the mean of its two sides. There are no hydrogen bonds between unlike species, so NH3 and H2O are hindered too much. In 5678 of our rev-vdW-DF2 calculations of a fragment or a saddle in a layer of another, made after this rule was chosen, the mean rise was 0.52 eV, and 0.80 eV by this rule, whose mean error was 0.50 eV (77% of the rises' mean size). 40% of those layers were of O, CO, Cl or F, and 75% on pure metals. A full layer can jam, since a step's products need their whole size in it, which can give a false lack of growth. Growth can be very sensitive to those sizes: making one residue 7% smaller cut one cycle's a hundredfold, and giving fragments that differ only in H their own sizes, in place of one, moved some onsets by over 200 K, in several functionals alike. The model also assumes that H crowds only H, that bare metal atoms crowd only each other, that a co-reactant's own O, N, halogen, Si, B, Al or Zn species crowd only each other (but for O beside a halide or oxide precursor), and that all the rest crowd each other. In DFT's layers those groups do crowd each other. The assumption stands in for a real layer's defects and for reactions on top of it, so the groups' amounts can add up to more than a real face holds. One further run has a single group. Where a layer was calculated in two cells, and its lone fragment binds more strongly in the wider one than in the narrower, that gain is left out, as is any smaller repulsion."}, "checks_against_measurements": ["This model missed our pass mark against published processes (70% of each outcome right, and temperatures within 50 K, better than guessing their median and 75% in order). So did an earlier version, whose cases guided its changes. It ran at its own doses, on flat faces, and is fitted to no case, but wasn't built blind to any. Growth counted, self-limited or not, at any temperature that the paper tried, unless one foreign solid stayed favoured. The figures are rev-vdW-DF2's. Its new cases are too few for a pass. Of 6 processes that grew the metal, it grew it in 3, but all of those are just old cases with one more dose. In 6 that grew an oxide or a nitride, it grew no metal, but nothing else either. For 7 precursors, its temperatures of decomposition were a mean 219 K from the published ones (42% of the absolute temperature; +162 K with its sign), or 120 K (23%; +40 K) if their carbon can become graphite, against 85 K for guessing their median. Many of the published ones are only upper bounds, and one is disputed. On the old cases, which are no test of the changes, it grew the metal in 19 of the 24 that did (RPBE in 4, and rev-vdW-DF2 in 2 if every adsorbate crowds every other), and wrongly in 3 of the 11 that didn't. It was off by 78 K (16%; +58 K) in 18 lowest reported temperatures of growth, against 47 K for guessing, and by 267 K (50%; +255 K) in 8 of decomposition, or 126 K (24%; +37 K) with graphite, against 86 K. Temperatures outside 50 to 650 °C count as those ends, and without graphite 9 of the 15 precursors didn't decompose below 650 °C. Most of the processes that grew the metal burn the ligands of Ru, Rh or Ir, and none confirms the model's growth from a chloride, or of a silicide or an aluminide.", "The model also missed our pass mark on published processes for Co, Cu, Ni, Pt, W and four nitrides, with no silicide or aluminide among them. They were listed beforehand, but the model was then changed after runs on closely related cycles, and a few weren't calculated. In rev-vdW-DF2 it grew the metal in 13 of 15 that did (7 if every adsorbate crowds every other, and 4 in RPBE), though two of those were only a Cu precursor's own decomposition. The count stayed at 13 until more of nitrogen's steps were added, which made it 14, but that came after these results had been seen, so the gain is no test. It grew the metal in just 2 of 12 more that had been set aside as poorer tests. It grew a conducting nitride in 2 of 10 that did, and only from 450 °C. Of 28 that gave an oxide, another nitride or nothing, it wrongly grew the conductor in 11 (4 with that crowding), and nothing in 14. With O₂ or O₃ as the only co-reactant, all 12 processes of Co, Cu, Ni and W really gave oxides, but it gave the metal in 7. It was off by a mean 122 K (23% of the absolute temperature; +89 K with its sign) in 11 lowest reported temperatures of growth, most of all on the nitrides, against 79 K for guessing their median. In 11 temperatures of decomposition, many only bounds and none on Cu or Ni, it was off by 264 K (51%; +264 K), or 135 K (26%; +84 K) with graphite, against 66 K. Those figures count as 650 °C the 2 that didn't grow below that, and the 7 that didn't decompose (1 with graphite).", "Against the tabulated enthalpies of 26 whole reactions of 12 precursors (halides, carbonyls and RuO₄), for each molecule of precursor, the mean absolute error was 1.57 eV (47% of the mean size) in rev-vdW-DF2, 1.59 (47%) in r²SCAN+rVV10, 1.94 (57%) in optB88-vdW and 1.76 (52%) in RPBE. Every one was too far uphill in every method, so the methods' spread doesn't show this error. VASP repeated three of them in all but RPBE, and was a further 0.05 to 0.36 eV uphill (2% to 13% of the error). In rev-vdW-DF2, 93 differences between them of over 0.3 eV (5.1 on average) were 15% off, and 95% had the right sign. So rev-vdW-DF2 missed our pass mark (0.5 eV and 15%). For 3 that burn two precursors' ligands, the mean absolute error was 5.53 eV (8.9% of the mean size) in rev-vdW-DF2, 4.46 (7.1%) in r²SCAN+rVV10, 5.67 (9.1%) in optB88-vdW and 4.88 (7.8%) in RPBE. So rev-vdW-DF2 missed our pass mark (the same).", "Against 15 barriers of small molecules on Ru, Rh, Ir and NiAl, derived from measurements (three are those of functionals that match molecular beams, one of them RPBE), the mean absolute error was 0.41 eV (46% of the mean size) in rev-vdW-DF2, 0.50 (55%) in r²SCAN+rVV10, 0.35 (39%) in optB88-vdW and 0.16 (18%) in RPBE. On average rev-vdW-DF2 put the 7 from the gas 0.56 eV (77%) too low, the 5 splittings on the surface 0.29 eV (31%) too low and the 3 recombinations 0.28 eV (22%) too high. In rev-vdW-DF2, 29 differences between them of over 0.2 eV (0.87 on average) were 58% off, and 86% had the right sign. So rev-vdW-DF2 missed our pass mark (0.2 eV and 25%, with differences under 50% off and 85% right in sign). RPBE met it. Trends between faces are barely tested. No measured case had a halogen, a precursor or a large ligand, or was on Mo or a silicide.", "Against 9 binding energies of H, O and small molecules on Ru, Rh and Ir, derived from measurements, the mean absolute error was 0.33 eV (29% of the mean size) in rev-vdW-DF2, 0.49 (43%) in r²SCAN+rVV10, 0.33 (29%) in optB88-vdW and 0.29 (25%) in RPBE. In rev-vdW-DF2, all of them were too strong. RPBE's error is mostly that of NH₃ and two alkanes, which it binds too weakly or not at all. In rev-vdW-DF2, 7 differences between them of over 0.2 eV (0.61 on average) were 25% off, and 100% had the right sign. So rev-vdW-DF2 missed our pass mark (0.2 eV and 25%, with differences under 50% off and 85% right in sign). Trends between faces are barely tested. No measured case had a halogen, a precursor or a large ligand, or was on Mo or a compound."], "this_network": {"fragments": 38, "steps": {"with a saddle": 48, "with no saddle on their lowest proposed path": 1, "with an estimated top": 1}, "layers": 7}, "how_steps_are_given": "Each functional's list is the reaction energy and the barrier (electronic, in eV), and log10 of the rate constant per second at 200, 300 and 400 °C. All are for the bare face, and count from reactants that lie apart, so crowding changes them. A rate is the constant times each reactant's coverage, and a landing's is for one site at its dose's pressure. The bonds and the prefactor are rev-vdW-DF2's, and the prefactor goes with the electronic barrier at 300 °C. The lists of fastest steps rank only scissions, chosen transfers and desorption, and not additions or most other reverse steps, which may be faster.", "cycle": {"simulation": "rev-vdW-DF2's at 50 °C", "outcome": "self-limited growth, with solid MoC favoured", "its last cycle's balance for each Mo atom, to two figures, without traces but with side reactions, which an endless supply of gas can make huge": "0.94 Mo(C6H6)2(g) → Mo(s) + 1.9 C6H6(g) + 0.077 H2(g)", "route": "One closed route along that cycle's net flows, for one unit of Mo. Others run beside it, so its net reaction needn't be the balance. On balance this route takes up no H2.", "net": {"reaction": "Mo(C6H6)2(g) → Mo(s) + 2 C6H6(g)", "electronic energy, and free energy at 200, 300 and 400 °C with each gas at 1 bar, in eV": {"rev-vdW-DF2": [-1.47, -2.24, -2.4, -2.56], "r²SCAN+rVV10": [-1.46, -2.22, -2.38, -2.54], "optB88-vdW": [-1.58, -2.34, -2.5, -2.66], "RPBE": [-1.83, -2.6, -2.76, -2.92]}, "agreement": "The functionals agree on the sign at 300 °C, where they differ by up to 0.38 eV, or 15% of its mean size.", "by_other_methods": {"about": "Enthalpy at 298 K, partly from measurement. The gases and the solid's free atoms are in each method, in Gaussians, with rev-vdW-DF2's vibrations. The atoms condense by their elements' measured enthalpies of sublimation (CRC Handbook, 2000), and a compound forms from its elements in rev-vdW-DF2. It has no spin–orbit coupling, whose lowering of a heavy atom would put deposition further downhill. No rate or simulation uses it. Against the tabulated enthalpies of 12 reductions of gaseous halides and oxides by H₂, the mean absolute error was 0.46 eV (20% of the mean size) in ωB97M-V, 0.55 (23%) in ωB97M(2) and 0.35 (15%) in CCSD(T). So ωB97M-V missed our pass mark (0.5 eV and 15%). On the 26 reactions by which the slabs' methods were checked, the mean absolute error was 0.72 eV (21% of the mean size) in ωB97M-V, 0.85 (25%) in ωB97M(2) and 0.32 (9.4%) in CCSD(T). On the 3 that burn ligands, the mean absolute error was 1.68 eV (2.7% of the mean size) in ωB97M-V, 1.68 (2.7%) in ωB97M(2) and 0.32 (2.1%) in CCSD(T) (on the 1 that gave a value). No scored case had Rh or Ir.", "enthalpy_at_25_°C_eV": {"CCSD(T)": -1.64, "ωB97M-V": -2.17, "ωB97M(2)": -1.28}}}, "doses": [{"dose": "Mo(C6H6)2", "sum": "Mo(s) + Mo(C6H6)2(g) → 2 Mo(cyclo[CCHCHCHCHCH])* + 2 H*", "steps": [{"step": "Mo(C6H6)2(g) → Mo(C6H6)2*", "rev-vdW-DF2": [-1.42, 0.0, 3.7, 3.7, 3.6], "r²SCAN+rVV10": [-1.73, 0.0, 3.7, 3.7, 3.6], "optB88-vdW": [-1.37, 0.0, 3.7, 3.7, 3.6], "RPBE": [0.3, 0.3, -2.8, -2.2, -1.8]}, {"step": "Mo(C6H6)2* → Mo(cyclo[CCHCHCHCHCH])(C6H6)* + H*", "rev-vdW-DF2": [-3.91, 0.54, 8.9, 9.8, 10.3], "r²SCAN+rVV10": [-4.18, 0.61, 8.2, 9.1, 9.8], "optB88-vdW": [-3.75, 0.56, 8.7, 9.6, 10.2], "RPBE": [-2.92, 0.63, 8.0, 9.0, 9.7], "bonds_at_the_saddle": "C–H 1.66 Å", "log10_prefactor": 14.5}, {"step": "Mo(cyclo[CCHCHCHCHCH])(C6H6)* → Mo(C6H6)* + cyclo[CCHCHCHCHCH]*", "rev-vdW-DF2": [-0.22, 0.19, 11.1, 11.4, 11.5], "r²SCAN+rVV10": [-0.32, 0.11, 11.9, 12.0, 12.1], "optB88-vdW": [-0.17, 0.35, 9.5, 10.0, 10.4], "RPBE": [-0.56, 0.38, 9.1, 9.7, 10.1], "bonds_at_the_saddle": "Mo–C 3.35 Å", "log10_prefactor": 13.0}, {"step": "Mo(C6H6)* → Mo(cyclo[CCHCHCHCHCH])* + H*", "rev-vdW-DF2": [-0.16, 0.82, 5.8, 6.9, 7.8], "r²SCAN+rVV10": [-0.26, 0.86, 5.3, 6.6, 7.5], "optB88-vdW": [-0.06, 0.94, 4.6, 5.9, 6.9], "RPBE": [0.25, 1.28, 0.9, 2.9, 4.3], "bonds_at_the_saddle": "C–H 1.74 Å", "log10_prefactor": 14.1}, {"step": "Mo(s) → Mo*", "reaction_energy_eV": {"rev-vdW-DF2": 0.21, "r²SCAN+rVV10": 0.24, "optB88-vdW": 0.19, "RPBE": 0.17}}, {"step": "Mo* + cyclo[CCHCHCHCHCH]* → Mo(cyclo[CCHCHCHCHCH])*", "note": "Its lowest proposed path had no saddle. Any further barrier is the height of a pose on that path over the lowest one.", "rev-vdW-DF2": [-0.67, 9.1, 10.0, 10.7], "r²SCAN+rVV10": [-0.7, 0.49, 8.8, 9.7, 10.4], "optB88-vdW": [-0.7, 9.1, 10.0, 10.6], "RPBE": [-0.77, 0.49, 8.7, 9.7, 10.4], "log10_prefactor": 14.0}]}, {"dose": "H2", "sum": "2 Mo(cyclo[CCHCHCHCHCH])* + 2 H* → 2 Mo(s) + 2 C6H6(g)", "steps": [{"step": "Mo(cyclo[CCHCHCHCHCH])* + H* → Mo(C6H6)*", "times": "2", "rev-vdW-DF2": [0.16, 0.98, 2.8, 4.6, 5.9], "r²SCAN+rVV10": [0.26, 1.12, 1.3, 3.3, 4.8], "optB88-vdW": [0.06, 0.99, 2.7, 4.5, 5.8], "RPBE": [-0.25, 1.03, 2.3, 4.2, 5.5], "bonds_at_the_saddle": "C–H 1.74 Å", "log10_prefactor": 13.2}, {"step": "Mo(C6H6)* → Mo* + C6H6*", "times": "2", "rev-vdW-DF2": [0.44, 0.93, 3.8, 5.3, 6.4], "r²SCAN+rVV10": [0.95, 3.6, 5.1, 6.2], "optB88-vdW": [0.49, 0.97, 3.4, 5.0, 6.1], "RPBE": [0.84, 1.34, -0.6, 1.7, 3.3], "bonds_at_the_saddle": "Mo–C 2.78 Å", "log10_prefactor": 13.5}, {"step": "C6H6* → C6H6(g)", "times": "2", "rev-vdW-DF2": [1.95, 1.95, -4.7, -1.0, 1.5], "r²SCAN+rVV10": [2.27, 2.27, -8.1, -3.8, -0.8], "optB88-vdW": [1.79, 1.79, -3.0, 0.4, 2.8], "RPBE": [0.43, 0.43, 11.5, 12.4, 13.0], "log10_prefactor": 16.2}, {"step": "Mo* → Mo(s)", "times": "2", "reaction_energy_eV": {"rev-vdW-DF2": -0.21, "r²SCAN+rVV10": -0.24, "optB88-vdW": -0.19, "RPBE": -0.17}}]}]}, "competing_reactions": {"fastest_steps_of_each_reactant_and_ligand": {"Mo(C6H6)2*": [{"step": "Mo(C6H6)2* → Mo(cyclo[CCHCHCHCHCH])(C6H6)* + H*", "values": "as above"}, {"step": "Mo(C6H6)2* → Mo(C6H6)2(g)", "rev-vdW-DF2": [1.42, 1.42, 1.2, 3.9, 5.7], "r²SCAN+rVV10": [1.73, 1.73, -2.1, 1.1, 3.3], "optB88-vdW": [1.37, 1.37, 1.7, 4.3, 6.0], "RPBE": [-0.3, 0.0, 13.0, 13.1, 13.1], "log10_prefactor": 16.3}, {"step": "Mo(C6H6)2* → Mo(C6H6)* + C6H6*", "note": "Its top isn't a converged saddle, but is held where a learned potential's was.", "rev-vdW-DF2": [-4.2, -3.0, -0.2, 1.8], "r²SCAN+rVV10": [-4.49, -3.0, -0.2, 1.8], "optB88-vdW": [-4.08, 1.53, -2.6, 0.1, 2.0], "RPBE": [-3.66, 1.53, -2.7, 0.1, 2.0], "log10_prefactor": 13.5}], "H2*": [{"step": "H2* → H2(g)", "rev-vdW-DF2": [0.22, 0.22, 12.4, 12.7, 12.9], "r²SCAN+rVV10": [0.3, 0.3, 11.6, 12.0, 12.3], "optB88-vdW": [0.19, 0.19, 12.8, 13.0, 13.1], "RPBE": [0.03, 0.03, 13.0, 13.1, 13.1], "log10_prefactor": 14.7}, {"step": "H2* → 2 H*", "rev-vdW-DF2": [-0.9, 0.1, 12.6, 12.6, 12.7], "r²SCAN+rVV10": [-1.05, 0.07, 12.9, 12.9, 12.9], "optB88-vdW": [-0.91, 0.12, 12.4, 12.5, 12.5], "RPBE": [-0.9, 0.1, 12.6, 12.6, 12.7], "bonds_at_the_saddle": "H–H 1.21 Å", "log10_prefactor": 13.5}], "C6H6*": [{"step": "C6H6* → cyclo[CCHCHCHCHCH]* + H*", "rev-vdW-DF2": [0.07, 1.04, 3.4, 5.2, 6.5], "r²SCAN+rVV10": [-0.01, 1.14, 2.3, 4.3, 5.7], "optB88-vdW": [0.16, 0.98, 4.1, 5.7, 6.9], "RPBE": [0.18, 1.01, 3.7, 5.5, 6.7], "bonds_at_the_saddle": "C–H 1.78 Å", "log10_prefactor": 14.3}, {"step": "C6H6* → C6H6(g)", "values": "as above"}]}, "the_precursor_alone": {"about": "One dose and purge of the precursor on the clean face at 400 °C, in rev-vdW-DF2's simulation.", "gases_given_off_less_taken_up_per_nm2": {"H2(g)": 6.0, "Mo(C6H6)2(g)": -1.0}, "left_on_each_nm2": {"C2*": 5.8, "Mo*": 0.97, "CCCHCHCC*": 0.084}, "one_of_its_routes": "Mo(C6H6)2(g) → Mo(s) + 6 H2(g) + 6 C2*", "steps": [{"step": "Mo(C6H6)2(g) → Mo(C6H6)2*", "values": "as above"}, {"step": "Mo(C6H6)2* → Mo(cyclo[CCHCHCHCHCH])(C6H6)* + H*", "values": "as above"}, {"step": "Mo(cyclo[CCHCHCHCHCH])(C6H6)* → Mo(C6H6)* + cyclo[CCHCHCHCHCH]*", "values": "as above"}, {"step": "Mo(C6H6)* → Mo(cyclo[CCHCHCHCHCH])* + H*", "values": "as above"}, {"step": "Mo(cyclo[CCHCHCHCHCH])* → Mo* + cyclo[CCHCHCHCHCH]*", "note": "Its lowest proposed path had no saddle. Any further barrier is the height of a pose on that path over the lowest one.", "rev-vdW-DF2": [0.67, 3.1, 5.1, 6.6], "r²SCAN+rVV10": [0.7, 1.19, 2.4, 4.5, 6.1], "optB88-vdW": [0.7, 1.16, 2.6, 4.8, 6.3], "RPBE": [0.77, 1.26, 1.6, 3.9, 5.5], "log10_prefactor": 15.0}, {"step": "cyclo[CCHCHCHCHCH]* → CHCHCHCHCCH*", "times": "2", "rev-vdW-DF2": [-0.45, 0.55, 7.7, 8.7, 9.4], "r²SCAN+rVV10": [-0.5, 0.58, 7.4, 8.4, 9.2], "optB88-vdW": [-0.41, 0.58, 7.4, 8.4, 9.2], "RPBE": [-0.4, 0.6, 7.3, 8.3, 9.1], "bonds_at_the_saddle": "C–C 2.07 Å", "log10_prefactor": 13.6}, {"step": "CHCHCHCHCCH* → CHCCHCHCCH* + H*", "times": "2", "rev-vdW-DF2": [-1.06, 0.15, 13.0, 13.0, 13.0], "r²SCAN+rVV10": [-1.14, 0.17, 12.8, 12.8, 12.8], "optB88-vdW": [-0.9, 0.35, 10.9, 11.2, 11.5], "RPBE": [-0.81, 0.44, 9.9, 10.4, 10.8], "bonds_at_the_saddle": "C–H 1.43 Å", "log10_prefactor": 14.3}, {"step": "CHCCHCHCCH* → CHCCHCHCC* + H*", "times": "2", "rev-vdW-DF2": [-0.26, 0.56, 8.4, 9.2, 9.9], "r²SCAN+rVV10": [-0.31, 0.57, 8.2, 9.1, 9.8], "optB88-vdW": [-0.26, 0.59, 8.0, 8.9, 9.6], "RPBE": [-0.29, 0.56, 8.3, 9.2, 9.8], "bonds_at_the_saddle": "C–H 1.54 Å", "log10_prefactor": 14.1}, {"step": "CHCCHCHCC* → CCCHCHCC* + H*", "times": "2", "rev-vdW-DF2": [-0.22, 0.54, 8.5, 9.3, 10.0], "r²SCAN+rVV10": [-0.27, 0.54, 8.5, 9.4, 10.0], "optB88-vdW": [-0.22, 0.58, 8.1, 9.0, 9.7], "RPBE": [-0.25, 0.55, 8.4, 9.3, 9.9], "bonds_at_the_saddle": "C–H 1.52 Å", "log10_prefactor": 14.1}, {"step": "CCCHCHCC* → CHCHCC* + C2*", "times": "2", "rev-vdW-DF2": [-0.01, 1.27, 0.2, 2.4, 4.1], "r²SCAN+rVV10": [-0.14, 1.25, 0.3, 2.6, 4.2], "optB88-vdW": [0.0, 1.31, -0.3, 2.0, 3.7], "RPBE": [-0.04, 1.34, -0.6, 1.8, 3.5], "bonds_at_the_saddle": "C–C 1.68 Å", "log10_prefactor": 13.6}, {"step": "CHCHCC* → C2H2* + C2*", "times": "2", "rev-vdW-DF2": [-0.66, 0.55, 7.6, 8.5, 9.2], "r²SCAN+rVV10": [-0.75, 0.56, 7.5, 8.5, 9.2], "optB88-vdW": [-0.54, 0.57, 7.4, 8.4, 9.1], "RPBE": [-0.45, 0.58, 7.3, 8.3, 9.0], "bonds_at_the_saddle": "C–C 1.86 Å", "log10_prefactor": 13.4}, {"step": "C2H2* → CHC* + H*", "times": "2", "rev-vdW-DF2": [-0.32, 0.51, 8.8, 9.6, 10.2], "r²SCAN+rVV10": [-0.39, 0.51, 8.8, 9.6, 10.1], "optB88-vdW": [-0.33, 0.54, 8.4, 9.3, 9.9], "RPBE": [-0.34, 0.52, 8.7, 9.5, 10.1], "bonds_at_the_saddle": "C–H 1.56 Å", "log10_prefactor": 14.1}, {"step": "CHC* → C2* + H*", "times": "2", "rev-vdW-DF2": [-0.3, 0.45, 9.4, 10.1, 10.6], "r²SCAN+rVV10": [-0.37, 0.44, 9.4, 10.1, 10.6], "optB88-vdW": [-0.32, 0.48, 9.1, 9.8, 10.3], "RPBE": [-0.32, 0.45, 9.3, 10.0, 10.5], "bonds_at_the_saddle": "C–H 1.50 Å", "log10_prefactor": 14.0}, {"step": "2 H* → H2*", "times": "6", "rev-vdW-DF2": [0.9, 1.0, 2.9, 4.7, 6.0], "r²SCAN+rVV10": [1.05, 1.12, 1.6, 3.7, 5.1], "optB88-vdW": [0.91, 1.03, 2.6, 4.5, 5.8], "RPBE": [0.9, 1.0, 2.9, 4.7, 6.0], "bonds_at_the_saddle": "H–H 1.21 Å", "log10_prefactor": 13.5}, {"step": "H2* → H2(g)", "times": "6", "values": "as above"}, {"step": "Mo* → Mo(s)", "values": "as above"}]}, "by_thermodynamics": {"about": "Each reactant's most favourable overall reaction by itself or with the film, whatever its rate, among the calculated solids and this network's gases, by rev-vdW-DF2's free energy at 300 °C.", "Mo(C6H6)2": {"reaction": "23 Mo(s) + Mo(C6H6)2(g) → 12 Mo2C(s) + 6 H2(g)", "electronic energy, and free energy at 200, 300 and 400 °C with each gas at 1 bar, in eV": {"rev-vdW-DF2": [-8.55, -12.9, -13.48, -14.09], "r²SCAN+rVV10": [-7.4, -11.75, -12.33, -12.94], "optB88-vdW": [-7.96, -12.31, -12.89, -13.5], "RPBE": [-5.19, -9.54, -10.11, -10.73]}, "agreement": "The functionals agree on the sign at 300 °C, where they differ by up to 3.37 eV, or 28% of its mean size."}, "H2": "none"}, "decomposition_in_the_gas": {"method": "Single points in Gaussian bases in our DFT code, on PBE0-D3(BJ) structures, for the single steps that a search with the learned potential OrbMol-v2 found likeliest. Saddles have transition-state theory's rates, and bonds that break without one a ceiling, from rejoining at every collision. The rates are for 10 Pa of the vapour in 100 Pa of N2, and are forward ones alone, so less is lost where the products rejoin. Surfaces, chains and routes of several steps aren't counted, and can be far faster. Against 5 measured rates of silanes' and aluminium alkyls' eliminations at high pressure, the rates were off by a mean factor of 18.1 in ωB97M-V, 19.8 in PBE0-D3(BJ) and 86.0 in r²SCAN-D4. As free-energy barriers, in ωB97M-V, 8 differences between them of over 0.2 eV (0.68 on average) were 29% off, and 100% had the right sign. So ωB97M-V missed our pass mark (tenfold, with differences under 50% off and 85% right in sign). No transition metal's rate was checked, nor the slowing at low pressure. These rates aren't in the simulation.", "Mo(C6H6)2": {"fastest_at_400_°C": "Mo(C6H6)2 → Mo(C6H6) + C6H6", "doubts": ["Some of these results are doubtful; see the notes after them."], "log10 of a ceiling on the calculated channels' forward rate per second at 200, 300 and 400 °C": {"ωB97M-V": [-17.1, -10.8, -6.5], "PBE0-D3(BJ)": [-18.5, -12.0, -7.5], "r²SCAN-D4": [-19.0, -12.4, -7.8], "ωB97M(2)": [-22.4, -15.2, -10.2], "CCSD(T)": [-21.3, -14.3, -9.4]}, "notes_on_the_results": {"doubts": ["ωB97M-V's energy of Mo(C6H6)2 → Mo(C6H6) + C6H6 is 38 kJ/mol below CCSD(T)'s 370 (both electronic), so the main value is unsure."]}}, "H2": {"fastest_at_400_°C": "H2 → 2 H", "log10 of a ceiling on the calculated channels' forward rate per second at 200, 300 and 400 °C": {"ωB97M-V": [-39.8, -31.6, -25.8], "PBE0-D3(BJ)": [-38.0, -30.1, -24.5], "r²SCAN-D4": [-39.4, -31.3, -25.6], "ωB97M(2)": [-39.8, -31.6, -25.8], "CCSD(T)": [-40.2, -31.9, -26.1]}}}}, "simulated_growth": {"about": "Simulated every 25 °C. Growth is the metal's atoms a nm² in the last cycle, and counts from 0.15. It's unlimited, as in chemical vapour deposition, if it's over 30 or if a dose of the precursor by itself still deposits over a quarter as much after 200 to 1,900 s of it, on the shared steps, which lack any traps or routes that this cycle's add. That deposit may then still be changing, by tenfold or more. What one reactant deposits otherwise is named at about that share, and etching is a net loss of the metal. Such rates assume an endless supply of gas. Self-limited growth needn't be saturated, since the cycle may clear the residues that stop a reactant by itself. A window is where growth is self-limited, the metal's share of the deposit is within 9 at.% of the film's, the precursor doesn't go on depositing with its residues, and no foreign solid is named. One is named only if it's favoured at the end of every dose (in unlimited growth, of the precursor's), among the elements and the incomplete set of compounds, nearly all binary, that were calculated. The face also has to hold over one atom a nm² of each of its foreign elements, even if only in whole ligands, so a solid may be favoured within a window too. Of several, the one that gains most for each of its atoms is named, though another may be more stable. All four functionals put every checked deposition from a halide, a carbonyl or RuO4 too far uphill, by about half of its enthalpy's mean size, so a lack of growth, or etching, may be false even where they agree.", "doubt": "The precursor's carbon has no sink in the model's main runs, so any that stays shuts the face, and limits the growth by assumption. A lack of deposition by the precursor alone, or a window's upper end, is therefore no sign that it's stable. In the other limit, if its carbon can also become graphite with no barrier, which may be too easy, the precursor alone first goes on depositing at 250 °C in rev-vdW-DF2. Only bare C atoms and chains become graphite, so any other fragments can jam the face, and delay that by over 100 K.", "rev-vdW-DF2": {"outcomes": {"50 °C": "self-limited growth, with solid MoC favoured", "75 to 100 °C": "no growth of Mo, with solid MoC favoured", "125 to 350 °C": "no growth of Mo, with solid C favoured", "375 to 650 °C": "no growth of Mo, with solid MoC favoured"}, "°C": [100, 150, 200, 250, 300, 350, 400], "Mo in a cycle": [0, 0, 0, 0, 0, 0, 0], "Mo from the precursor alone, with no sink for its carbon": [0, 0, 0, 0, 0, 0, 0], "Mo from the precursor alone, if its residues can form solids, and its carbon graphite, with no barrier": [0, 0, 0.11, 0.17, 0.28, 0.41, 0.6], "still_changing_in_the_last_cycle": "50 °C", "earlier_cycles_that_did_grow_where_the_last_doesn't,_if_ten_or_more": {"75 °C": 27}, "C left in broken ligands by its first dose": [16, 17, 15, 14, 13, 12, 12]}, "r²SCAN+rVV10": {"outcomes": {"50 to 125 °C": "no growth of Mo, with solid MoC favoured", "150 to 350 °C": "no growth of Mo, with solid C favoured", "375 to 625 °C": "no growth of Mo, with solid MoC favoured", "650 °C": "no growth of Mo, with solid Mo2C favoured"}, "°C": [100, 150, 200, 250, 300, 350, 400], "Mo in a cycle": [0, 0, 0, 0, 0, 0, 0], "Mo from the precursor alone, with no sink for its carbon": [0, 0, 0, 0, 0, 0, 0], "Mo from the precursor alone, if its residues can form solids, and its carbon graphite, with no barrier": [0.01, 0, 0.057, 0.096, 0.16, 0.23, 0.35], "still_changing_in_the_last_cycle": "75 °C", "C left in broken ligands by its first dose": [16, 14, 13, 13, 13, 12, 12], "at_400_°C_where_the_cycles_give_no_growth": {"left_on_each_nm2": {"C2*": 5.8, "Mo*": 0.56}, "most_limiting_step": "CH3* + H* → CH4*, in the dose and purge of H2. Its barrier on the bare face is 1.17 eV. Made ten times faster both ways, it raises the growth a few cycles later from 0.00091 to 0.0017, the most of 24 tried that pile up no residue. Over the last 20 of 200 more cycles the mean growth is 0.0018 with that haste, and 0.00091 without."}}, "optB88-vdW": {"outcomes": {"50 °C": "no growth of Mo, with solid Mo2C favoured", "75 °C": "no growth of Mo, with solid MoC favoured", "100 to 400 °C": "no growth of Mo, with solid C favoured", "425 to 650 °C": "no growth of Mo, with solid MoC favoured"}, "°C": [100, 150, 200, 250, 300, 350, 400], "Mo in a cycle": [0, 0, 0, 0, 0, 0, 0], "Mo from the precursor alone, with no sink for its carbon": [0, 0, 0, 0, 0, 0, 0], "Mo from the precursor alone, if its residues can form solids, and its carbon graphite, with no barrier": [0, 0, 0, 1.0, 1.2, 1.4, 1.6], "still_changing_in_the_last_cycle": "75 °C", "earlier_cycles_that_did_grow_where_the_last_doesn't,_if_ten_or_more": {"50 °C": 85, "75 °C": 31, "100 °C": 12}, "C left in broken ligands by its first dose": [14, 14, 14, 14, 14, 13, 13], "at_400_°C_where_the_cycles_give_no_growth": {"left_on_each_nm2": {"C2*": 5.8, "Mo*": 1.2}, "most_limiting_step": "CH2* + H* → CH3*, in the dose and purge of H2. Its barrier on the bare face is 0.83 eV. Made ten times faster both ways, it raises the growth a few cycles later from 0.00058 to 0.00098, the most of 21 tried that pile up no residue. Over the last 20 of 200 more cycles the mean growth is 0.00098 with that haste, and 0.00058 without."}}, "RPBE": {"outcomes": {"50 to 525 °C": "no growth of Mo", "550 to 650 °C": "no growth of Mo, with solid Mo2C favoured"}, "°C": [100, 150, 200, 250, 300, 350, 400], "Mo in a cycle": [0, 0, 0, 0, 0, 0, 0], "Mo from the precursor alone, with no sink for its carbon": [0, 0, 0, 0, 0, 0, 0], "Mo from the precursor alone, if its residues can form solids, and its carbon graphite, with no barrier": [0, 0, 0, 0, 0, 0, 0], "C left in broken ligands by its first dose": [0, 0, 0, 0, 0, 0, 0], "at_400_°C_where_the_cycles_give_no_growth": {"left_on_each_nm2": {"Mo*": 1.9, "C2*": 0.067, "C*": 0.064}, "most_limiting_step": "Mo(C6H6)2* → Mo(cyclo[CCHCHCHCHCH])(C6H6)* + H*, in the dose and purge of Mo(C6H6)2. Its barrier on the bare face is 0.63 eV. Made ten times faster both ways, it raises the growth a few cycles later from 0.00017 to 0.0017, the most of 18 tried that pile up no residue. Over the last 20 of 200 more cycles the mean growth is 0.00097 with that haste, and 0.00016 without."}}, "rev-vdW-DF2, if every adsorbate crowds every other": {"50 °C": "self-limited growth, with solid MoC favoured", "75 to 125 °C": "no growth of Mo, with solid MoC favoured", "150 to 350 °C": "no growth of Mo, with solid C favoured", "375 to 650 °C": "no growth of Mo, with solid MoC favoured"}}, "one_simulated_cycle": {"about": "Cycle 100 of rev-vdW-DF2's simulation at 50 °C, on each nm². Only the largest amounts are given.", "doses": [{"dose": "Mo(C6H6)2", "gases_given_off_less_taken_up": {"H2(g)": 0.56, "Mo(C6H6)2(g)": -0.15, "C6H6(g)": 0.039}, "left_after_its_purge": {"H*": 5.8, "Mo(cyclo[CCHCHCHCHCH])*": 1.2, "CCCHCHCC*": 1.0, "CCHCHCC*": 0.49, "C2*": 0.44, "C*": 0.06}}, {"dose": "H2", "gases_given_off_less_taken_up": {"H2(g)": -0.55, "C6H6(g)": 0.25}, "left_after_its_purge": {"H*": 6.7, "CCCHCHCC*": 1.0, "Mo(cyclo[CCHCHCHCHCH])*": 0.96, "CCHCHCC*": 0.51, "C2*": 0.44, "C*": 0.069}}]}, "simulated_window_up_to_400_°C": {"rev-vdW-DF2": "none", "r²SCAN+rVV10": "none", "optB88-vdW": "none", "RPBE": "none", "agreement": "No functional has one.", "rev-vdW-DF2, if every adsorbate crowds every other": "none", "self-limited growth, without the window's other conditions": {"rev-vdW-DF2": "50 °C", "r²SCAN+rVV10": "none", "optB88-vdW": "none", "RPBE": "none"}}}